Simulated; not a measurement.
{"formula": "SrNiIrAl5", "space_group": "Imm2", "property": "plasma frequency and Fermi velocity", "method": {"name": "r²SCAN", "program": "The DFT code and BoltzTraP2 26.3.1", "known_error": "In our tests on 28 metals, its plasma frequencies missed the measured ones by 13% in the median and were mostly too high, most of all in the magnets Fe and FeSn, at 1.7 and 2.6 times the measured."}, "notes": ["BoltzTraP2 interpolated the bands from 645 irreducible k-points. The sums over the Fermi surface are at 300 K, without spin–orbit coupling. The plasma frequency is Drude's, unscreened. All electrons are taken to have one mean free path λ, which isn't calculated. Correlations that make electrons heavier are left out."], "values": {"plasma_frequency_eV": 4.54, "rms_fermi_velocity_1e5_m_per_s": 6.09, "resistivity_times_mean_free_path_1e-16_ohm_m2": 15.2, "lowest_plasma_frequency_eV": 3.6, "highest_plasma_frequency_eV": 5.41, "resistivity_times_mean_free_path_along_best_axis_1e-16_ohm_m2": 11.1, "resistivity_times_mean_free_path_along_worst_axis_1e-16_ohm_m2": 22.1}, "structure": {"cell": {"a": 4.07, "b": 7.192, "c": 9.96}, "sites": [["Sr", "2a", 0, 0, 0], ["Ni", "2b", 0, 0.5, 0.2359], ["Ir", "2b", 0, 0.5, 0.7723], ["Al", "2b", 0, 0.5, 0.0101], ["Al", "4d", 0, 0.1843, 0.667], ["Al", "4d", 0, 0.1929, 0.3362]], "relaxed_in": "r²SCAN", "starting_structure": "a calculated one from the Open Quantum Materials Database"}, "ground_state": {"method": "r²SCAN", "program": "dft", "energy_above_hull_meV_per_atom": 35, "magnetic_order": "none"}, "notes_on_the_results": {"notes": ["The plasma frequency is 5.41 eV along a, 4.42 along c and 3.60 along b, with a root mean square of 4.54. On their own k-mesh, these sums have 0.39 states per eV and atom at the Fermi level.", "The resistivity times λ is 11.1 × 10⁻¹⁶ Ω m² along a, 16.1 along c and 22.1 along b, with a harmonic mean of 15.2."]}, "run_times": {"this_property": ["r²SCAN single point with band energies (8 atoms, 288 k-points, bands at 98 k-points): 21 s on 4 vCPUs (AMD EPYC).", "r²SCAN single point with band energies, 4 runs (8 atoms, 288 k-points): from 11 s (bands at 244 k-points) to 17 s (bands at 320 k-points) on 16 vCPUs, summing to 57 s.", "BoltzTraP2, band interpolation and Boltzmann transport, 3 runs (8 atoms, 5 bands): from 7 s (98 irreducible k-points) to 9 s (645 irreducible k-points) on 4 vCPUs (AMD EPYC), summing to 23 s.", "Together these used 18 vCPU-minutes."]}}